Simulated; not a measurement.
{"film": "amorphous In–Zn oxide (In:Zn = 2:1)", "defect": "an oxygen vacancy", "method": "Plane-wave PAW DFT in VASP 6.6.1, with the potentials In_d, Ga_d_GW, Zn, O and H, at 450 eV, in a periodic amorphous cell of about 72 metal atoms, made self-consistent at the one k-point (¼, ¼, ¼). Each run begins with a rough one in PBEsol, which in a charged cell gives a BRMIX warning, as it starts from neutral atoms. Every run is a single point at a structure that r²SCAN relaxed in our DFT code, in a cell that a learned potential had quenched. A defect's structure is a minimum from a search about one site. It needn't be the lowest there, nor its charge the stable one. The cell has one defect for about 100 O, and a uniform background cancels any charge. Its O are matched to the perfect film's by the least movement, which also names any vacant site, and a distance from the defect is from the nearest of that site and its H. The O K edge is the absorption of X-rays by one O's 1s electron, in the dipole approximation, as the mean of three polarisations. The cell is made self-consistent, without spin, with a whole 1s electron or half of one taken from that O and from the cell, in the meta-GGA r²SCAN or LAK. With that density held, the empty levels are found at four special k-points. A line's energy is its level, plus the cost in total energy of the whole hole in the same functional, plus one constant for each method, which puts crystalline ZnO's highest peak at 537.6 eV, the median of seven published spectra, which span 1.1 eV. Lines are Gaussians, 1 eV wide at half height, and there are no vibrations or excitations of a second electron. Everything is for 528 to 548 eV. The edge is where the cross-section first reaches 0.25 Mb, the mean energy is weighted by it, and a peak is a maximum that stands out by 3% of the highest. An initial-state shift is the depth of r²SCAN's 1s level with no hole, less the mean in the perfect cell. For that, the levels of the half of the atoms that lie furthest from the defect are aligned with the perfect cell's. The O is the hydroxyl's, or at a vacancy the one within 4 Å whose level the vacancy changes most, up or down. It's compared with the O at the same site of the perfect film. A film's spectrum would be the mean over all its O. The initial-state shifts aren't corrected for the charged defect's periodic images or background. In, Ga and Zn count as bonded to O within 2.65, 2.35 and 2.5 Å, and to H within 2.45, 2.2 and 2.25, and H to O within 1.3.", "film's_making": "The film is modelled by 8 cubic, periodic and stoichiometric cells of 168 atoms, with no surface and no hydrogen of their own. A learned potential cooled each from a melt, at 30 K/ps from 1,900 to 700 K, at no pressure. Most compositions were cooled more slowly, but those like this one then tend to crystallise. r²SCAN relaxed the cells to zero pressure, though a cube keeps a shear stress of about 1 GPa, and aged them: it put a vacancy (neutral, and +2) or a proton at each O, or a hydride beside each metal atom, relaxed, undid that and relaxed again, and kept any form that was over 0.04 eV lower with no O–O or metal–metal bond. A wider search can still find lower ones. A sputtered or ALD film isn't made so, and its structure may differ.", "known_errors": "At three sites in r²SCAN with a whole hole, a 3×3×3 mesh in place of the four k-points changed the cross-section by 1% on average, and moved the edge and peaks by at most 0.1 eV, though a faint peak can come or go. No larger cell was tried, and no second code has repeated a spectrum.", "lab_check": "Six measured peaks of crystalline β-Ga₂O₃, In₂O₃ and Mg(OH)₂ were compared with our nearest ones. On the scale that we had fixed beforehand, from the highest peaks of ZnO and MgO, r²SCAN's with a whole hole were 1.0 eV off on average, or 30% of the peaks' spacing, which misses our bar of 15%. That matched different peaks of MgO, so after seeing the spectra we set the scale here on ZnO alone. On it the miss is 0.5 eV (15%) with a whole hole in either functional, which is no fresh test. Half a hole does as well on the oxides, but gives no separate first peak in the hydroxide. The heights weren't checked, and we found no measured spectrum of a film like these or of a defect.", "series": "O K edges: oxygen vacancies in amorphous In–Zn oxide (In:Zn = 2:1)", "cell": {"name": "cell 7, site 121", "atoms_with_no_defect": "In48 Zn24 O96", "side_Å": 13.01, "film's_density_g/cm³": 6.48}, "charge": "+2", "metals_about_the_vacant_site_in_the_perfect_film": "In2Zn2", "atoms_within_4_Å_of_the_defect_or_described_below,_by_their_numbers_in_this_cell,_xyz_in_Å": "the vacant site: 0.00 0.00 0.00; Zn 65: 0.03 -0.40 2.06; In 37: -2.30 0.58 0.22; O 84: -1.30 1.28 -1.60; Zn 48: -0.64 -2.24 -0.90; In 7: 0.07 2.62 -0.52; O 99: -1.22 2.13 1.09; O 158: -1.82 -0.85 1.82; O 110: 1.29 -2.01 -1.37; O 118: 1.68 1.59 -1.54; O 119: 1.67 -1.39 1.75; O 140: -2.24 -1.25 -1.30; In 18: 2.10 -0.32 -2.33; O 160: -0.58 -3.35 0.79; O 95: 0.55 0.99 3.32; In 5: 3.11 1.63 0.10; O 130: 3.49 -0.32 -0.46; O 78: 1.65 3.14 0.78; In 10: -1.84 -0.16 -3.16; In 4: 2.81 -2.36 0.07; O 166: 0.26 -1.02 -3.56", "O": "atom 84", "is": "the most changed O within 4 Å", "neighbours_(and_how_many_O_each_metal_has)": "Zn at 1.96 Å (4 O), In at 2.18 Å (5 O), In at 2.19 Å (6 O), In at 2.20 Å (5 O)", "from_the_defect_Å": 2.42, "in_the_perfect_film": "Zn at 1.89 Å (4 O), In at 2.11 Å (6 O), In at 2.18 Å (6 O), In at 2.27 Å (6 O)", "moved_from_there_Å": 0.25, "initial-state_shift_in_r²SCAN_eV": 0.15, "of_which_the_change_from_the_perfect_film_eV": 0.69, "absorption_in_the_perfect_film": {"cross-section_in_Mb_at_every_0.5_eV_from_528_eV": {"r²SCAN, whole hole": "0.00 0.00 0.00 0.00 0.01 0.03 0.08 0.15 0.27 0.47 0.69 0.82 0.79 0.71 0.65 0.65 0.66 0.70 0.75 0.85 1.02 1.07 0.94 0.71 0.56 0.49 0.42 0.40 0.38 0.40 0.45 0.42 0.37 0.35 0.34 0.32 0.29 0.27 0.29 0.30 0.29", "r²SCAN, half a hole": "0.00 0.00 0.00 0.02 0.04 0.07 0.12 0.19 0.32 0.50 0.70 0.80 0.76 0.71 0.68 0.67 0.70 0.74 0.80 0.93 1.12 1.30 1.24 0.98 0.78 0.63 0.55 0.51 0.50 0.55 0.55 0.50 0.46 0.44 0.41 0.36 0.33 0.34 0.35 0.33 0.32", "LAK, whole hole": "0.00 0.00 0.00 0.00 0.01 0.03 0.08 0.15 0.27 0.46 0.67 0.80 0.78 0.71 0.68 0.65 0.63 0.67 0.72 0.82 0.97 1.01 0.90 0.67 0.53 0.48 0.42 0.39 0.37 0.39 0.44 0.42 0.36 0.35 0.34 0.32 0.28 0.27 0.28 0.29 0.28"}, "peaks_in_eV_(and_Mb)": {"r²SCAN, whole hole": "533.6 (0.83), 538.4 (1.08), 543.1 (0.45)", "r²SCAN, half a hole": "533.5 (0.80), 538.6 (1.32), 542.7 (0.56)", "LAK, whole hole": "533.6 (0.81), 538.4 (1.01), 543.1 (0.44)"}, "edge_eV": {"r²SCAN, whole hole": 531.94, "r²SCAN, half a hole": 531.77, "LAK, whole hole": 531.95}, "mean_energy_eV": {"r²SCAN, whole hole": 538.57, "r²SCAN, half a hole": 538.8, "LAK, whole hole": 538.55}}, "absorption_with_the_defect": {"cross-section_in_Mb_at_every_0.5_eV_from_528_eV": {"r²SCAN, whole hole": "0.00 0.00 0.00 0.00 0.01 0.04 0.11 0.25 0.43 0.60 0.74 0.80 0.84 0.81 0.70 0.70 0.79 0.77 0.69 0.70 0.82 0.85 0.70 0.57 0.49 0.46 0.46 0.45 0.45 0.45 0.46 0.47 0.46 0.42 0.38 0.36 0.33 0.29 0.28 0.30 0.30", "r²SCAN, half a hole": "0.00 0.00 0.00 0.01 0.03 0.09 0.19 0.32 0.45 0.59 0.70 0.80 0.85 0.84 0.79 0.85 0.89 0.84 0.78 0.83 0.96 1.01 0.93 0.76 0.64 0.60 0.58 0.57 0.54 0.55 0.58 0.58 0.55 0.50 0.47 0.43 0.37 0.35 0.36 0.36 0.33", "LAK, whole hole": "0.00 0.00 0.00 0.00 0.01 0.04 0.12 0.26 0.42 0.58 0.70 0.76 0.83 0.81 0.73 0.74 0.76 0.72 0.65 0.66 0.78 0.80 0.66 0.55 0.48 0.44 0.44 0.44 0.44 0.44 0.45 0.47 0.46 0.42 0.38 0.36 0.32 0.28 0.27 0.29 0.28"}, "peaks_in_eV_(and_Mb)": {"r²SCAN, whole hole": "534.1 (0.84), 536.2 (0.80), 538.3 (0.87)", "r²SCAN, half a hole": "534.2 (0.85), 535.9 (0.90), 538.4 (1.01), 543.2 (0.59)", "LAK, whole hole": "534.1 (0.83), 535.9 (0.76), 538.3 (0.81), 543.6 (0.47)"}, "edge_eV": {"r²SCAN, whole hole": 531.51, "r²SCAN, half a hole": 531.23, "LAK, whole hole": 531.47}, "mean_energy_eV": {"r²SCAN, whole hole": 538.5, "r²SCAN, half a hole": 538.68, "LAK, whole hole": 538.47}}, "change_from_the_perfect_film_eV": {"edge": {"r²SCAN, whole hole": -0.43, "r²SCAN, half a hole": -0.54, "LAK, whole hole": -0.47}, "mean energy": {"r²SCAN, whole hole": -0.07, "r²SCAN, half a hole": -0.12, "LAK, whole hole": -0.08}}, "run_times": ["r²SCAN ground state, with core levels and field gradients, in VASP, 2 runs (167 to 168 atoms): 639 to 737 s each on 16 vCPUs (AMD EPYC, Intel Xeon).", "r²SCAN single point with a core hole, and its absorption at that density, in VASP, 2 runs (167 to 168 atoms): 1,527 to 2,687 s each on 16 vCPUs (AMD EPYC, Intel Xeon).", "r²SCAN single point with half a core hole, and its absorption at that density, in VASP, 2 runs (167 to 168 atoms): 1,917 to 2,348 s each on 16 vCPUs (AMD EPYC, Intel Xeon).", "LAK single point with a core hole, and its absorption at that density, in VASP, 2 runs (167 to 168 atoms): 2,015 to 2,692 s each on 16 vCPUs (AMD EPYC, Intel Xeon).", "LAK ground state, with core levels and field gradients, in VASP, 2 runs (167 to 168 atoms): 770 to 946 s each on 16 vCPUs (Intel Xeon)."]}